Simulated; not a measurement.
{"material": "amorphous Ga₂₉In₂₉Sn₂₉Zn₁₃ oxide", "nominal_atomic_percent": {"Ga": 11.24, "In": 11.24, "O": 61.24, "Sn": 11.24, "Zn": 5.04}, "how_its_cells_were_made": "The learned potential PET-MAD-S 1.6 cooled 6 melts of about 98 atoms (starting temperature 3400 to 4200 K) at 76 to 93 K/ps, with its pressure corrected to DFT's, to 45% of their starting temperature, and then to 300 K in a few ps. VASP, in r²SCAN+rVV10 without spin, then relaxed each glass's atoms and volume at 0 K. Springs kept the hot anions from pairing. So fast a quench leaves more disorder than a real glass has, and the composition may really crystallise or unmix.", "cell": "Number 4 of 6. One cell's values scatter about the glass's.", "atoms_in_the_cell": {"Ga": 11, "In": 11, "O": 60, "Sn": 11, "Zn": 5}, "structure": {"method": "A learned potential's quench, last relaxed in r²SCAN+rVV10 by our DFT code.", "cubic_cell_side_angstrom": 10.623, "positions_angstrom": {"Ga": [[4.61, 6.96, 8.79], [2.26, 0.7, 6.79], [3.07, 9.44, 9.57], [9.4, 1.27, 2.48], [10.02, 8.8, 2.87], [1.53, 2.5, 3.55], [10.42, 5.98, 6.38], [7.65, 6.96, 8.48], [1.93, 6.43, 10.47], [7.74, 0.05, 8.11], [1.67, 0.11, 1.95]], "In": [[4.42, 0.32, 3.61], [3.97, 2.13, 0.7], [1.5, 3.42, 8.21], [8.2, 8.41, 5.82], [5.07, 9.17, 6.36], [10.01, 1.05, 5.71], [5.55, 5.17, 0.42], [6.76, 7.21, 2.99], [0.59, 3.46, 0.69], [0.64, 0.82, 9.66], [5.41, 1.92, 8.47]], "O": [[3.3, 10.44, 5.52], [7.2, 3.9, 4.58], [8.26, 4.41, 10.01], [1.96, 10.22, 8.29], [10.47, 4.57, 7.55], [10.31, 2.69, 9.45], [2.81, 4.44, 6.99], [4.89, 6.21, 7.07], [3.53, 1.93, 7.5], [8.63, 2.5, 6.5], [6.19, 6.57, 9.62], [4.49, 0.47, 9.79], [10.41, 2.09, 3.9], [6.9, 8.37, 7.45], [2.24, 2.68, 10.12], [5.34, 0.73, 1.73], [1.38, 6.98, 6.81], [6.82, 6.85, 5.01], [9.97, 9.87, 9.11], [9.55, 7.48, 7.18], [2.8, 1.5, 2.53], [0.74, 9.76, 6.1], [4.47, 3.92, 1.77], [0.61, 7.78, 3.98], [1.98, 10.33, 0.25], [8.12, 0.91, 4.17], [0.74, 1.65, 7.26], [8.8, 7.37, 9.88], [7.77, 5.34, 7.44], [3.57, 7.9, 5.21], [4.83, 6.55, 2.37], [5.58, 3.14, 10.2], [9.15, 10.11, 1.76], [9.91, 5.5, 4.72], [4.11, 8.6, 8.14], [5.12, 1.97, 4.64], [4.24, 8.56, 0.16], [7.26, 10.0, 9.78], [2.15, 5.64, 4.35], [8.45, 8.5, 3.81], [2.18, 6.48, 1.76], [4.48, 4.83, 4.84], [9.86, 4.61, 2.02], [1.7, 4.02, 2.51], [3.01, 9.46, 2.87], [7.37, 5.63, 1.68], [6.69, 8.86, 1.73], [0.46, 5.35, 10.35], [0.62, 10.22, 3.39], [8.14, 2.43, 1.82], [8.78, 10.27, 6.66], [0.3, 1.46, 1.3], [7.65, 1.9, 8.89], [2.27, 2.34, 5.16], [5.84, 9.6, 4.46], [3.61, 5.85, 9.92], [10.02, 7.23, 1.79], [5.8, 3.36, 6.81], [6.22, 0.56, 6.98], [1.65, 7.96, 9.49]], "Sn": [[3.49, 5.14, 2.94], [6.97, 2.02, 5.43], [6.37, 5.18, 5.95], [0.52, 8.66, 7.9], [3.1, 6.19, 6.07], [1.98, 9.05, 4.64], [8.83, 3.58, 8.22], [5.69, 9.92, 0.36], [0.46, 5.92, 3.15], [3.93, 3.1, 5.88], [9.14, 5.87, 0.51]], "Zn": [[7.31, 10.07, 3.17], [7.48, 2.63, 0.1], [3.59, 7.95, 1.87], [8.14, 4.06, 2.93], [8.87, 9.21, 0.02]]}}, "density": {"method": "The volume that VASP's r²SCAN+rVV10 gave after the learned potential's quench.", "known_error": "It was 4% from the measured density (root mean square) in 45 oxide glasses and dense films.", "g_per_cm3": 6.4}, "thermal_conductivity": {"method": "Calculated by the harmonic theory of Allen and Feldman, in r²SCAN+rVV10 without spin, by our plane-wave PAW DFT code. That relaxed the cell's atoms again at its volume, to 0.003 eV/Å, and found its force constants by perturbation theory, at 500 eV and Γ. They were interpolated to 4×4×4 wavevectors, with the long-ranged forces of the Born charges. A mode's diffusivity sums its couplings to the others by the heat flux, and we gave that sum's delta function a Gaussian's standard deviation of 1.1 meV, which is four spacings of the lower half of the modes. The modes have Bose–Einstein statistics, and the structure is frozen at every temperature. Anharmonicity, the long free paths of sound waves, any electrons' heat and a film's interfaces are left out.", "known_error": "It usually reads low, and it failed its check on films. For about 55 bulk oxide glasses at room temperature, it gave a median 0.8 of the measured value, and 0.65 to 1.1 for eight in ten. About a quarter of those were measured as diffusivities, which we multiplied by our own heat capacities. For 19 oxide and nitride films the median was 0.8 too, but that range was 0.5 to 1.6, and it predicted the changes between one laboratory's films no better than assuming none. In–Zn and In–Ga–Zn oxides read 0.45 to 0.75, and no oxide of Hf or Zr could be checked. Other temperatures are nearly unchecked, and the cold values can be much lower still, as Si₃N₄'s was at 100 K.", "at_300_k_w_per_m_k": 0.849, "along_x_y_and_z_at_300_k_w_per_m_k": [0.815, 0.801, 0.931], "by_temperature_w_per_m_k": {"100 K": 0.464, "150 K": 0.619, "200 K": 0.725, "250 K": 0.798, "300 K": 0.849, "400 K": 0.911, "500 K": 0.945, "600 K": 0.965}}, "dielectric_response": {"method": "Perturbation theory in r²SCAN+rVV10 by our DFT code, on a shifted 2×2×2 mesh, with the ions' part from the harmonic modes at Γ. One soft mode can dominate that part in a cell.", "known_error": "These weren't themselves checked against measurements. In 356 oxide cells both constants were a median 2% above those of a method in VASP, whose static constant erred by about 25% against measured oxides. That one was 1.6 to 1.8 times too high for five of nine films with much La or Zr, and only 0.4 to 0.6 of the four highest measured constants, those of Nb₂O₅, SrTa₂O₆, LaLuO₃ and a bismuth borate.", "electronic_dielectric_constant": 4.18, "static_dielectric_constant": 14.5, "mean_born_charges_e": {"Ga": 3.04, "In": 3.36, "O": -2.1, "Sn": 4.06, "Zn": 2.17}}, "run_times": ["r²SCAN+rVV10 relaxation, perturbation theory with a field and Allen–Feldman sums in our DFT code (98 atoms): 508 s on 16 vCPUs (AMD EPYC)."]}